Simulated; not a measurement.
{"step": "CH3N(CH3)CH2CH2* → CH3N(CH3)CHCH2* + H*", "face": "Ni₂Al₃(10-11)", "about": "Part of a network of reactions for the thermal atomic layer deposition of Ni2Al3 on itself. The slab was cut from the crystal at rev-vdW-DF2's lattice (a = 4.023, c = 4.895 Å), and is 8.5 Å thick, with its lowest 56% of atoms held and Al outermost. In rev-vdW-DF2 it had the lowest surface energy of 27 endings of 9 low-index faces that aren't polar, each in its smallest cell, at chemical potentials midway between those of the film's equilibria with its two neighbouring solids. In rev-vdW-DF2's tests of this slab with Cl, CO and an adatom, a finer k-mesh than the energies' moved an energy of adsorption by up to 0.01 eV (0.9%), a wider cell (where the site was the same) by 0.01 eV (0.9%), and more held layers by 0.04 eV (2.9%), where the percentages are of those energies' mean size.", "method": "Plane-wave PAW DFT in our DFT code. rev-vdW-DF2 made the structures and vibrations, from starts that learned potentials proposed, and r²SCAN+rVV10, optB88-vdW and RPBE are single points on those structures. optB88-vdW is close kin to rev-vdW-DF2, so their agreement shows little, and RPBE has no dispersion, so it binds large fragments too weakly. A star marks what is adsorbed. Each fragment is alone in its cell on a clean face, where a film that grows is crowded and rough. Energies are electronic, with no zero-point energy unless they say so. The slab is Al60Ni30, with its lowest 50 atoms held, in a cell of 1.21 nm² by 27.5 Å, with a dipole correction. Its k-mesh is 2×2 shifted for structures and 3×3 for energies, which are extrapolated from a Gaussian smearing of 0.2 eV. Each energy had a search for lower electronic states. rev-vdW-DF2's also tested for a magnet, and the other methods have spin only where it found one. Wavenumbers are with the slab held still, so by the reduced mass the stretch of a bond to one of its atoms is too low, by up to about half where that atom is much the lighter. Reactants and products are each at their lowest found, and apart, from runs that aren't among those timed here. Atoms count as bonded within 1.22 times the sum of their covalent radii plus 0.1 Å, and hollows of different stacking aren't told apart.", "search": "The learned potential PET-MAD began 18 scans and 40 guesses with the bonds half made, and refined the lowest, which it also tried at 24 other places. Another learned potential climbed from 32 copies of the lowest tops. DFT tried 4 of the lowest paths, and a lower one may exist. Moves between sites and conformers are taken to be faster than the step. One calculator jumped between all these structures, which is the likely cause of any warning on its trajectory's energy.", "known_errors": ["Against 15 barriers of small molecules on Ru, Rh, Ir and NiAl, derived from measurements (three are those of functionals that match molecular beams, one of them RPBE), the mean absolute error was 0.41 eV (46% of the mean size) in rev-vdW-DF2, 0.50 (55%) in r²SCAN+rVV10, 0.35 (39%) in optB88-vdW and 0.16 (18%) in RPBE. On average rev-vdW-DF2 put the 7 from the gas 0.56 eV (77%) too low, the 5 splittings on the surface 0.29 eV (31%) too low and the 3 recombinations 0.28 eV (22%) too high. In rev-vdW-DF2, 29 differences between them of over 0.2 eV (0.87 on average) were 58% off, and 86% had the right sign. So rev-vdW-DF2 missed our pass mark (0.2 eV and 25%, with differences under 50% off and 85% right in sign). RPBE met it. Trends between faces are barely tested. No measured case had a halogen, a precursor or a large ligand, or was on Mo or a silicide.", "A random 162 steps were searched again on PET-MAD alone, about three times as hard and from another seed. In rev-vdW-DF2 its top was over 0.1 eV lower (about 14% of a typical barrier) in 24, and that much higher in 11. Only 10 of the lower ones were converged saddles that lead to the products, and those were at most 0.5 eV lower.", "As a test of the program alone, VASP made r²SCAN+rVV10 single points on the same structures for 1099 steps of smaller fragments without spin. Its barriers differed from our DFT code's by a mean 0.004 eV (0.6% of their mean size), and by at most 0.03."], "outcome": "The top is a saddle that was converged on DFT's forces, with a negative curvature along its mode. DFT relaxations from its two sides gave the structures before and after it. Those could stop at 0.05 eV/Å, so either may be a shelf and no true minimum.", "top_above_the_reactants_eV": {"rev-vdW-DF2": 1.32, "r²SCAN+rVV10": 1.44, "optB88-vdW": 1.31, "RPBE": 1.08, "range": "0.36 eV, 28% of their mean size (0.13 eV without RPBE)"}, "reaction_energy_eV": {"rev-vdW-DF2": -0.06, "r²SCAN+rVV10": -0.05, "optB88-vdW": -0.12, "RPBE": 0.02, "range": "0.14 eV, of values near zero (0.07 eV without RPBE)", "signs": "too near zero to tell"}, "rates": {"about": "By transition-state theory, at kT/h over the highest in free energy of the top and the two sides, with no tunnelling, diffusion or count of equivalent paths. Where two fragments meet, a constant is per site, and is to be multiplied by both coverages. The adsorbate's atoms vibrate harmonically on a rigid slab, with imaginary modes and those under 50 cm⁻¹ raised to that, which understates the entropy of what is loosely bound.", "°C": [200, 300, 400], "forward": {"rev-vdW-DF2_zero_point_change_to_the_top_eV": -0.18, "rev-vdW-DF2_prefactor_over_the_top_at_300_°C_per_s": "1.4e+14", "log10_rate_constant_per_s": {"rev-vdW-DF2": [1.8, 4.1, 5.7], "r²SCAN+rVV10": [0.6, 3.0, 4.8], "optB88-vdW": [1.9, 4.2, 5.7], "RPBE": [4.4, 6.2, 7.5], "range": [3.8, 3.2, 2.7], "range_without_RPBE": [1.3, 1.2, 0.9]}}, "backward": {"rev-vdW-DF2_zero_point_change_to_the_top_eV": 0.0, "rev-vdW-DF2_prefactor_over_the_top_at_300_°C_per_s": "2.4e+14", "log10_rate_constant_per_s": {"rev-vdW-DF2": [-0.5, 2.2, 4.1], "r²SCAN+rVV10": [-1.5, 1.3, 3.3], "optB88-vdW": [-1.0, 1.7, 3.7], "RPBE": [3.0, 5.1, 6.5], "range": [4.5, 3.8, 3.2], "range_without_RPBE": [1.0, 0.9, 0.8]}}}, "in_rev-vdW-DF2": {"apart": {"CH3N(CH3)CH2CH2*": "C to 1 Al; N to 1 Al", "CH3N(CH3)CHCH2*": "C to 1 Al (×2); N to 1 Al", "H*": "H to 1 Al"}, "along_the_path": {"before": {"eV_against_the_top_on_the_structures_mesh": -0.41, "parting_C4–H6_Å": 1.16, "bonded": "C to 1 Al"}, "top": {"eV_against_the_top_on_the_structures_mesh": 0.0, "parting_C4–H6_Å": 1.77, "bonded": "C to 1 Al; H to 1 Al"}, "after": {"eV_against_the_top_on_the_structures_mesh": -0.11, "parting_C4–H6_Å": 2.47, "bonded": "C to 1 Al; H to 1 Al"}}, "at_the_top": {"bonds_to_the_slab_Å": {"C1–Al(s)": [2.11], "H6–Al(s)": [1.67]}, "own_bonds_Å": {"C1–C4": 1.45, "C4–N7": 1.35, "N7–C8": 1.46, "N7–C12": 1.46}, "bader_charge_e": -0.8, "bader_charges_e": {"C1": -0.5, "C4": 0.49, "N7": -1.08, "C8": 0.34, "C12": 0.33}, "work_function_eV": {"clean": 3.87, "with_it": 2.95}, "largest_move_of_a_slab_atom_Å": 0.28, "wavenumbers_cm-1": "387i 44 69 88 103 124 160 194 287 324 382 418 444 562 624 701 817 919 976 1007 1036 1076 1111 1121 1163 1232 1343 1380 1390 1415 1430 1431 1444 1447 1514 1602 2870 2888 2954 3000 3001 3036 3045 3047 3056", "structure_Å": "C1 0.00 0.00 2.32; H2 -1.06 0.28 2.42; H3 0.64 0.82 2.66; C4 0.25 -1.26 2.97; H5 -0.58 -1.97 3.03; H6 0.88 -2.38 1.74; N7 1.23 -1.50 3.87; C8 1.44 -2.88 4.28; H9 1.97 -2.91 5.23; H10 0.47 -3.38 4.38; H11 2.02 -3.42 3.51; C12 2.44 -0.68 3.87; H13 2.19 0.38 3.83; H14 3.08 -0.93 3.00; H15 3.00 -0.88 4.79; Al(s) 0.19 0.09 0.21; Al(s) 0.84 -2.82 0.13"}}, "run_times": ["a search for a fragment's poses with the learned potential PET-MAD (105 atoms): 819 s on 16 vCPUs (Intel Xeon).", "a search for a step's saddles with the learned potential PET-MAD (105 atoms): 1,027 s on 16 vCPUs (AMD EPYC).", "rev-vdW-DF2 search for a saddle and its ends in our DFT code, with the learned potential PET-MAD choosing the steps, 2 runs (105 atoms): 549 to 1,485 s each on 16 vCPUs (Intel Xeon).", "rev-vdW-DF2 relaxation of a slab in our DFT code (90 atoms): 31 s on 16 vCPUs (AMD EPYC).", "rev-vdW-DF2 single point on a slab in our DFT code, with a search for lower electronic states, 3 runs (90 to 105 atoms): 22 to 587 s each on 16 vCPUs (AMD EPYC, Intel Xeon).", "r²SCAN+rVV10 single point on a slab in our DFT code, with a search for lower electronic states, 2 runs (90 to 105 atoms): 170 to 209 s each on 16 vCPUs (AMD EPYC, Intel Xeon).", "optB88-vdW single point on a slab in our DFT code, with a search for lower electronic states, 2 runs (90 to 105 atoms): 59 to 123 s each on 16 vCPUs (Intel Xeon).", "RPBE single point on a slab in our DFT code, with a search for lower electronic states, 2 runs (90 to 105 atoms): 76 to 205 s each on 16 vCPUs (Intel Xeon).", "searches for saddles and their ends with a learned potential, and not DFT (105 atoms): 12 s on one shared H100.", "rev-vdW-DF2 force constants of an adsorbate by finite differences in our DFT code, 3 runs (105 atoms): 522 to 698 s each on 16 vCPUs (AMD EPYC, Intel Xeon)."]}